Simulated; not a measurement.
{"formula": "Cs6InAs3", "space_group": "P2_1/m", "property": "lattice thermal conductivity", "of": {"temperature_K": 300}, "method": {"name": "the phonons' Boltzmann equation with three-phonon, four-phonon and isotope scattering, and wave-like tunnelling between branches, on forces from r²SCAN+rVV10", "program": "The DFT code, phono3py 4.13 and FourPhonon 1.3, with our own scripts for the force constants", "known_error": "In our test of r²SCAN near 300 K on 7 crystals with such strongly damped phonons, it was typically a factor of 1.4 from the measured value, and mostly too low."}, "notes": ["The conductivity is a mean over directions, for the perfect lattice as it is at 0 K, whether or not that survives to this temperature.", "The force constants were fitted to the forces in 70 randomly displaced supercells, with Born charges found by perturbation theory with r²SCAN.", "The strongest bonds set the cubic forces' share, which says little of a loosely held atom.", "The carriers' medians are weighted by the heat that each mode carries, and that of the free path needn't be the product of the other two. These medians follow whichever modes still carry the heat, so more scattering can raise them.", "Branches are counted from the lowest at each wavevector.", "The phonons' mesh has 315 wavevectors, and a listed mode's share of the heat is that of all its equivalent wavevectors together. The modes nearest Γ also stand for the longer waves that the mesh misses, so their shares, and those of the lowest frequencies, depend on the mesh.", "Tunnelling between branches is in the conductivity, and is left out of the shares of the heat and of the medians.", "An element's sites are numbered in the order in which the structure lists them.", "Wavevectors q are in the reciprocal axes of the conventional cell.", "The remaining notes are on the crystal's structure and ground state.", "The gap in r²SCAN+rVV10 is typically 20 to 30% too narrow, by our tests."], "caution": "Some of these results are doubtful; see the notes after them.", "structure": {"cell": {"a": 10.403, "b": 6.306, "c": 12.141, "beta": 101.38}, "sites": [["Cs", "2e", 0.0389, 0.25, 0.0748], ["Cs", "2e", 0.055, 0.25, 0.4529], ["Cs", "2e", 0.3718, 0.25, 0.985], ["Cs", "2e", 0.3852, 0.25, 0.3261], ["Cs", "2e", 0.4055, 0.25, 0.6374], ["Cs", "2e", 0.7443, 0.25, 0.2163], ["In", "2e", 0.8285, 0.25, 0.7225], ["As", "2e", 0.0824, 0.25, 0.7712], ["As", "2e", 0.6872, 0.25, 0.8808], ["As", "2e", 0.71, 0.25, 0.5119]], "relaxed_in": "r²SCAN+rVV10", "starting_structure": "a measured one from the Crystallography Open Database"}, "values": {"conductivity_W_per_m_K": 0.37, "conductivity_by_axis_W_per_m_K": {"a": 0.35, "b": 0.4, "c": 0.35}, "principal_conductivities_W_per_m_K": [0.34, 0.36, 0.4], "isotopically_pure_conductivity_W_per_m_K": 0.37, "conductivity_in_100_nm_grains_W_per_m_K": 0.33, "conductivity_by_axis_within_one_100_nm_grain_W_per_m_K": {"a": 0.31, "b": 0.37, "c": 0.31}, "frequency_below_which_heat_is_carried_in_100_nm_grains_cm-1": {"50%": 21, "90%": 86}, "percent_of_heat_by_the_lowest_three_branches_in_100_nm_grains": 61, "lattice_thermal_diffusivity_mm2_per_s": 0.35, "isochoric_heat_capacity_MJ_per_m3_K": 1.05, "heat_carriers": {"median_free_path_nm": 12, "median_speed_km_per_s": 1.2, "median_lifetime_ps": 8.7, "percent_of_heat_capacity_that_carries_half_the_heat": 0.69}, "frequency_below_which_heat_is_carried_cm-1": {"50%": 20, "90%": 78}, "percent_of_heat_by_frequency_cm-1": {"0 to 25": 65, "25 to 50": 16, "50 to 75": 9, "75 to 100": 4, "100 to 125": 0, "125 to 150": 0, "150 to 175": 0, "175 to 200": 1, "200 to 225": 5}, "percent_of_heat_by_branch": {"1": 21, "2": 23, "3": 22, "4": 2, "5": 2, "6": 1, "7 to 60": 28}, "modes_that_carry_the_most_heat": [{"branch": 3, "at": "q = (0, 0, 1/5)", "equivalent_wavevectors": 2, "frequency_cm-1": 14, "speed_km_per_s": 2.4, "lifetime_ps": 20, "percent_of_heat": 3.0}, {"branch": 3, "at": "q = (1/7, 0, 0)", "equivalent_wavevectors": 2, "frequency_cm-1": 11, "speed_km_per_s": 2.4, "lifetime_ps": 24, "percent_of_heat": 2.7}, {"branch": 3, "at": "q = (1/7, 1/9, 0)", "equivalent_wavevectors": 4, "frequency_cm-1": 18, "speed_km_per_s": 2.2, "lifetime_ps": 12, "percent_of_heat": 2.6}, {"branch": 3, "at": "q = (0, 1/9, 1/5)", "equivalent_wavevectors": 4, "frequency_cm-1": 20, "speed_km_per_s": 2.2, "lifetime_ps": 11, "percent_of_heat": 2.5}, {"branch": 3, "at": "q = (0, 1/9, 0)", "equivalent_wavevectors": 2, "frequency_cm-1": 15, "speed_km_per_s": 2.5, "lifetime_ps": 13, "percent_of_heat": 2.3}, {"branch": 2, "at": "q = (0, 0, 1/5)", "equivalent_wavevectors": 2, "frequency_cm-1": 9, "speed_km_per_s": 1.6, "lifetime_ps": 30, "percent_of_heat": 2.0}, {"branch": 3, "at": "q = (1/7, 0, −1/5)", "equivalent_wavevectors": 2, "frequency_cm-1": 17, "speed_km_per_s": 2.4, "lifetime_ps": 14, "percent_of_heat": 2.0}, {"branch": 2, "at": "q = (1/7, 0, 0)", "equivalent_wavevectors": 2, "frequency_cm-1": 8, "speed_km_per_s": 1.6, "lifetime_ps": 35, "percent_of_heat": 1.9}], "heat_capacity_weighted_anharmonic_linewidth_percent_of_frequency": 4.7, "cubic_forces_at_classical_thermal_displacements_percent_of_harmonic": 26, "four_phonon_percent_of_heat_carrying_phonons_scattering": 15, "tunnelling_percent_of_conductivity": 34}, "ground_state": {"method": "r²SCAN+rVV10", "program": "dft", "energy_above_hull_meV_per_atom": 0, "magnetic_order": "none"}, "notes_on_the_results": {"notes": ["The direction of the lowest principal value lies 36° from a.", "The conductivity would be 14% higher without four-phonon scattering, and unchanged in the relaxation-time approximation.", "Our own correction for the longest sound waves, which phono3py's mesh samples poorly, gives 10% of the conductivity.", "The grains' walls are taken to scatter every phonon. The conductivity in grains includes 0.13 W/(m K) of tunnelling, which was calculated again with the walls' scattering added to the modes' widths. The values by axis within one grain include tunnelling.", "Tunnelling isn't calculated again for the mean values without four-phonon scattering and with one isotope of each element, but is held at 0.13 W/(m K).", "By the fitted force constants, the lowest optical mode at Γ is 27 cm⁻¹, moving the atoms mostly along b, with 71% of its kinetic energy on Cs (44% on Cs6 and 14% on Cs3) and 29% on As (19% on As1); and the lowest mode of the waves that double the cell, at q = (1/2, 0, 0), is 16 cm⁻¹, moving the atoms mostly along b, with 70% of its kinetic energy on Cs (26% on Cs3 and 20% on Cs6) and 27% on As (13% on As2). Under 40 cm⁻¹ the fit can be off by tens of cm⁻¹, and can hide a weak instability. A mode can be low because its atoms are heavy, so these shares needn't show which atom is held most loosely.", "At 300 K its phonons are strongly damped. Heat then also shifts their frequencies, which is left out, and can change the value by a third or more.", "A separate calculation of its harmonic spectrum, by frozen waves, found no imaginary mode at its own wavevectors."]}, "run_times": {"this_property": ["Drawing of randomly displaced supercells: 2 s on 4 vCPUs (AMD EPYC).", "r²SCAN+rVV10 single point, 74 runs: from 19 s (80 atoms, 3 k-points) to 1.9 min (100 atoms, 2×2×2 k-mesh) on 16 vCPUs, summing to 52 min.", "r²SCAN DFPT permittivity and Born charges with their ground state (20 atoms, 32 k-points, further k-points of its own for the field's response): 5.0 min on 16 vCPUs (Intel Xeon).", "phono3py and FourPhonon, phonon Boltzmann transport with three-phonon scattering and randomly sampled four-phonon processes, after a fit of force constants to given forces (20 atoms, 315 three-phonon q-points): 5.5 min on 16 vCPUs (AMD EPYC).", "Together these used 17 vCPU-hours."]}}